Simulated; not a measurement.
{"formula": "Zr5Co4Zn", "space_group": "P4/mmm", "property": "orbital make-up of the electronic states", "method": {"name": "r²SCAN, with Löwdin's projections of the states", "program": "our DFT code", "known_error": "In our tests on 61 crystals, our DFT code and VASP agreed within 0.05 eV on a centre and 1 point on a share nine times in ten, but another choice of orbitals often changes a share by 10 to 60% of itself, and typically moves a centre by 0.1 eV, or by 0.3 for an early metal's d and 0.7 for a metal's p."}, "notes": ["Our DFT code projects the states on free atoms' orbitals, made orthogonal by Löwdin's method, and our own script averages over energy, so counts and shares are approximate.", "A shell's centre is the mean energy of the middle 80% of its filled states, over all its element's atoms, and its marks are the means around their 10% and 90% points. Its count includes its share of the bonds, so a formally empty shell has one too.", "In our tests against measurement (in arXiv:1505.05245 and arXiv:2007.11150), r²SCAN put the d states of Zn and Cd 1.6 to 3.2 eV too high.", "Energies are from the Fermi level, and states are counted down to −12 eV, or −17 for Zr 4d and Zn 3d. A shell may have gaps between its marks, so its centre is a mean and needn't be a level. Weight in a distant band can pull a mark far out, and the centre too.", "Densities of states are of both spins, and are converged to about 5%, except beside narrow peaks and in dips. Those at the Fermi level are averaged over about 0.1 eV, so beside a steep edge they take in its tail.", "The rest of the states lies in shells that aren't named, such as most elements' outer s, or in no orbital, as between the atoms. Most metals' empty p shells aren't projected on, so their neighbours' counts and shares take in part of that weight.", "The remaining notes are on the crystal's structure and ground state.", "r²SCAN puts the magnetic metals Cr, Fe and Co too low in energy beside many of their compounds, so one that has been made can seem unstable, most of all where that element is among its competing phases.", "r²SCAN can give a metal moments that are too large, or that the real one lacks, and can choose the wrong order."], "structure": {"cell": {"a": 3.22, "c": 16.311}, "sites": [["Zr", "1a", 0, 0, 0], ["Zr", "2g", 0, 0, 0.1964], ["Zr", "2g", 0, 0, 0.3929], ["Co", "2h", 0.5, 0.5, 0.0978], ["Co", "2h", 0.5, 0.5, 0.2954], ["Zn", "1d", 0.5, 0.5, 0.5]], "relaxed_in": "r²SCAN", "starting_structure": "a calculated one from the Alexandria database"}, "values": {"filled_shells": {"Zr 4d": {"electrons_per_atom": 3.3, "centre_eV": -2.18, "lower_mark_eV": -4.2, "upper_mark_eV": -0.4}, "Co 3d": {"electrons_per_atom": 7.7, "centre_eV": -2.42, "lower_mark_eV": -3.7, "upper_mark_eV": -1.3}, "Zn 3d": {"electrons_per_atom": 9.9, "centre_eV": -7.21, "lower_mark_eV": -7.3, "upper_mark_eV": -7.0}}, "states_at_the_fermi_level_per_eV_per_atom": 0.44, "mean_states_per_eV_per_atom_in_ranges_from_the_fermi_level": {"−1.5 to 0 eV": 0.85, "−0.3 to 0 eV": 0.58, "0 to 0.3 eV": 0.52, "0 to 1.5 eV": 0.88}, "shares_at_the_fermi_level_percent": {"Zr 4d": 66, "Co 3d": 16, "the rest": 18}, "states_at_the_fermi_level_per_eV_per_atom_of_its_element": {"Zr 4d": 0.58, "Co 3d": 0.17, "Zn 3d": 0.01}}, "ground_state": {"method": "r²SCAN", "program": "our DFT code", "energy_above_hull_meV_per_atom": 7, "magnetic_order": "antiferromagnetic"}, "notes_on_the_results": {"notes": ["Within 1.5 eV of the Fermi level the density of states, per eV and atom and averaged over about 0.1 eV, is highest (2.09) at +1.35 eV. Within 1.5 eV of the Fermi level it is lowest (0.43) at +0.05 eV."]}, "run_times": {"this_property": ["Our DFT code, r²SCAN single point with density of states (20 atoms, 363 k-points, 1,200-point k-mesh for the density of states, spin-polarised): 86 s on 16 vCPUs (AMD EPYC)."]}}